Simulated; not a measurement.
{"formula": "Na2MnHf2Te6", "space_group": "C2/m", "property": "effective masses", "method": {"name": "r²SCAN+rVV10 without spin–orbit coupling or phonons, as the bare bands' conductivity masses, averaged over each edge's carriers at 300 K", "program": "The DFT code and BoltzTraP2 26.3.1", "known_error": "We have no test on magnets, whose masses depend strongly on the functional."}, "notes": ["A carrier's mass is the harmonic mean over directions.", "The distance to the next band is the least at one k-point, among the states within 0.1 eV of the edge.", "The moments are held in their order, which a real crystal may have lost at 300 K. Another order, even of nearly the same energy, can halve or double a heavy mass.", "The remaining notes are on the crystal's structure and ground state.", "Without a U, the gap in r²SCAN+rVV10 of a compound with moments on an open d shell can be several times too narrow.", "With spin–orbit coupling a gap in r²SCAN+rVV10 is usually too narrow, so it needn't be nearer the real one than the gap without.", "r²SCAN+rVV10 can choose the wrong magnetic order, or give one to a crystal that really has none."], "caution": "Some of these results are doubtful; see the notes after them.", "values": {"electron_mass_mₑ": 0.69, "electron_masses_by_direction_mₑ": {"along b": 0.38, "at 6° from the normal to the bc plane": 0.74, "at 6° from c": 2.5}, "electron_density_of_states_mass_mₑ": 1.5, "effective_density_of_conduction_states_at_300_K_per_cm3": 4.5e+19, "distance_to_the_next_conduction_band_of_its_spin_eV": 0.04, "hole_mass_mₑ": 0.6, "hole_masses_by_direction_mₑ": {"along a": 0.38, "along b": 0.46, "normal to the ab plane": 6.6}, "hole_density_of_states_mass_mₑ": 1.2, "effective_density_of_valence_states_at_300_K_per_cm3": 3.1e+19, "distance_to_the_next_valence_band_of_its_spin_eV": 0.0}, "structure": {"cell": {"a": 7.119, "b": 12.391, "c": 7.841, "beta": 107.79}, "sites": [["Na", "4g", 0, 0.1647, 0], ["Mn", "2c", 0, 0, 0.5], ["Hf", "4h", 0, 0.3316, 0.5], ["Te", "4i", 0.2649, 0, 0.2796], ["Te", "8j", 0.2442, 0.1669, 0.723]], "relaxed_in": "r²SCAN+rVV10", "starting_structure": "a calculated one from the Alexandria database"}, "ground_state": {"method": "r²SCAN+rVV10", "program": "dft", "energy_above_hull_meV_per_atom": 24, "magnetic_order": "antiferromagnetic"}, "notes_on_the_results": {"notes": ["Spin–orbit coupling, which is left out, takes much of r²SCAN+rVV10's gap, so the real masses may be far from these, and even several times lighter.", "The magnetic cell is twice as large as the crystal's primitive cell. That folds the bands, so the next band can be the same one, brought from another wavevector.", "The remaining notes are on the crystal's structure and ground state.", "The ground state's band edges weren't searched for again with spin–orbit coupling, so its gap with that may be too wide."]}, "run_times": {"this_property": ["r²SCAN+rVV10 single point with band energies, 6 runs (22 atoms, 80 k-points, spin-polarised): from 63 s (bands at 30 k-points) to 7.3 min (bands at 261 k-points) on 16 vCPUs (Intel Xeon), summing to 28 min.", "BoltzTraP2, band interpolation and Boltzmann transport (22 atoms, 18 bands, 731 irreducible k-points): 18 s on 4 vCPUs (AMD EPYC).", "Together these used 7.6 vCPU-hours."]}}